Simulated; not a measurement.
{"material": "amorphous Si₆₁Al₁₅Mg₁₃B₁₁ oxynitride with 46% N", "nominal_atomic_percent": {"Al": 6.21, "B": 4.56, "Mg": 5.38, "N": 26.95, "O": 31.64, "Si": 25.26}, "how_its_cells_were_made": "The learned potential PET-MAD-S 1.6 cooled 6 melts of about 99 atoms (starting temperature 4100 to 4300 K) at 110 to 120 K/ps, with its pressure corrected to DFT's, to 45% of their starting temperature, and then to 300 K in a few ps. VASP, in r²SCAN+rVV10 without spin, then relaxed each glass's atoms and volume at 0 K. Springs kept the hot anions from pairing. So fast a quench leaves more disorder than a real glass has, and the composition may really crystallise or unmix.", "cell": "Number 5 of 6. One cell's values scatter about the glass's.", "atoms_in_the_cell": {"Al": 6, "B": 5, "Mg": 6, "N": 27, "O": 32, "Si": 25}, "structure": {"method": "A learned potential's quench, last relaxed in r²SCAN+rVV10 by our DFT code.", "cubic_cell_side_angstrom": 10.566, "positions_angstrom": {"Al": [[2.84, 7.94, 1.19], [10.24, 10.03, 3.08], [8.82, 7.4, 1.8], [5.25, 3.17, 2.27], [4.59, 4.43, 5.03], [10.37, 4.43, 2.64]], "B": [[9.34, 2.4, 6.81], [5.23, 3.47, 7.92], [9.34, 3.87, 0.07], [2.95, 9.98, 9.65], [1.68, 9.81, 7.52]], "Mg": [[7.03, 1.99, 0.44], [7.09, 3.64, 5.55], [9.89, 8.26, 8.72], [4.5, 0.58, 7.36], [10.12, 7.09, 4.14], [2.78, 3.66, 7.53]], "N": [[6.28, 10.04, 3.74], [1.02, 10.29, 4.37], [0.82, 8.73, 7.31], [3.2, 0.57, 10.42], [1.13, 0.6, 7.29], [10.31, 6.23, 2.1], [8.38, 6.59, 5.19], [4.91, 2.06, 0.78], [4.37, 3.05, 3.82], [10.1, 6.43, 7.5], [5.92, 7.5, 3.91], [0.24, 4.11, 0.69], [2.82, 8.65, 10.14], [9.07, 4.55, 9.39], [4.98, 7.54, 8.36], [3.05, 9.8, 8.11], [3.34, 0.56, 2.93], [4.27, 2.33, 8.36], [2.48, 6.12, 1.14], [1.21, 6.65, 5.24], [5.82, 9.63, 6.69], [8.61, 3.57, 6.79], [3.8, 8.87, 4.59], [5.26, 9.85, 1.31], [3.55, 5.91, 3.79], [2.64, 6.8, 7.73], [10.09, 1.87, 5.62]], "O": [[6.72, 2.01, 2.44], [9.25, 8.35, 0.22], [1.25, 4.38, 3.62], [6.48, 9.41, 9.34], [4.99, 4.79, 1.66], [8.59, 2.99, 0.64], [10.45, 10.53, 1.41], [7.06, 8.31, 1.44], [4.48, 7.49, 1.84], [9.3, 1.65, 7.97], [7.37, 5.63, 7.6], [7.9, 8.03, 7.67], [2.86, 4.5, 5.79], [7.49, 1.88, 4.82], [7.89, 0.06, 0.47], [6.3, 4.91, 4.38], [9.37, 8.56, 3.07], [0.44, 6.44, 9.93], [9.22, 3.43, 3.45], [5.4, 3.52, 6.47], [2.27, 1.88, 5.21], [2.01, 8.77, 2.45], [8.88, 0.72, 3.38], [2.75, 3.29, 10.41], [1.07, 4.19, 8.64], [4.41, 4.76, 8.2], [0.66, 1.83, 9.73], [4.5, 0.76, 5.36], [6.51, 3.42, 8.72], [7.81, 6.18, 2.58], [4.73, 6.33, 5.96], [10.02, 10.2, 9.35]], "Si": [[3.9, 5.87, 2.07], [3.34, 8.12, 8.61], [2.52, 9.72, 3.64], [0.84, 5.87, 0.88], [1.19, 3.29, 10.09], [0.97, 0.95, 5.59], [9.45, 9.97, 0.33], [2.06, 5.34, 4.61], [7.14, 0.89, 3.52], [3.6, 1.67, 4.25], [8.43, 6.63, 6.83], [7.86, 4.18, 8.18], [7.16, 6.29, 4.04], [0.04, 0.93, 8.54], [4.27, 6.22, 7.53], [10.43, 5.39, 8.79], [6.31, 8.6, 7.9], [6.62, 9.51, 0.36], [1.15, 7.15, 6.83], [5.79, 8.63, 2.57], [9.09, 2.12, 4.31], [3.85, 2.14, 9.99], [4.38, 7.23, 4.57], [4.14, 0.56, 1.36], [5.25, 9.84, 5.13]]}}, "density": {"method": "The volume that VASP's r²SCAN+rVV10 gave after the learned potential's quench.", "known_error": "It was 4% from the measured density (root mean square) in 45 oxide glasses and dense films.", "g_per_cm3": 2.75}, "thermal_conductivity": {"method": "Calculated by the harmonic theory of Allen and Feldman, in r²SCAN+rVV10 without spin, by our plane-wave PAW DFT code. That relaxed the cell's atoms again at its volume, to 0.003 eV/Å, and found its force constants by perturbation theory, at 500 eV and Γ. They were interpolated to 4×4×4 wavevectors, with the long-ranged forces of the Born charges. A mode's diffusivity sums its couplings to the others by the heat flux, and we gave that sum's delta function a Gaussian's standard deviation of 1.7 meV, which is four spacings of the lower half of the modes. The modes have Bose–Einstein statistics, and the structure is frozen at every temperature. Anharmonicity, the long free paths of sound waves, any electrons' heat and a film's interfaces are left out.", "known_error": "It usually reads low, and it failed its check on films. For about 55 bulk oxide glasses at room temperature, it gave a median 0.8 of the measured value, and 0.65 to 1.1 for eight in ten. About a quarter of those were measured as diffusivities, which we multiplied by our own heat capacities. For 19 oxide and nitride films the median was 0.8 too, but that range was 0.5 to 1.6, and it predicted the changes between one laboratory's films no better than assuming none. In–Zn and In–Ga–Zn oxides read 0.45 to 0.75, and no oxide of Hf or Zr could be checked. Other temperatures are nearly unchecked, and the cold values can be much lower still, as Si₃N₄'s was at 100 K.", "cautions": ["Some of these results are doubtful; see the notes after them."], "at_300_k_w_per_m_k": 1.11, "along_x_y_and_z_at_300_k_w_per_m_k": [1.1, 1.09, 1.15], "by_temperature_w_per_m_k": {"100 K": 0.452, "150 K": 0.696, "200 K": 0.878, "250 K": 1.01, "300 K": 1.11, "400 K": 1.25, "500 K": 1.34, "600 K": 1.39}, "notes_on_the_results": {"cautions": ["In this cell, halving or doubling the Gaussian changes the value at 100 K by 11%."]}}, "dielectric_response": {"method": "Perturbation theory in r²SCAN+rVV10 by our DFT code, on a shifted 2×2×2 mesh, with the ions' part from the harmonic modes at Γ. One soft mode can dominate that part in a cell.", "known_error": "These weren't themselves checked against measurements. In 356 oxide cells both constants were a median 2% above those of a method in VASP, whose static constant erred by about 25% against measured oxides. That one was 1.6 to 1.8 times too high for five of nine films with much La or Zr, and only 0.4 to 0.6 of the four highest measured constants, those of Nb₂O₅, SrTa₂O₆, LaLuO₃ and a bismuth borate.", "electronic_dielectric_constant": 3.1, "static_dielectric_constant": 7.04, "mean_born_charges_e": {"Al": 2.8, "B": 2.05, "Mg": 2.07, "N": -2.17, "O": -1.87, "Si": 3.15}}, "run_times": ["r²SCAN+rVV10 relaxation, perturbation theory with a field and Allen–Feldman sums in our DFT code (101 atoms): 378 s on 16 vCPUs (AMD EPYC)."]}